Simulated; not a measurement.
{"material": "amorphous Y₀.₈Al₀.₂O₁.₅ on SiGe", "family": "amorphous insulators on silicon, germanium and other cubic channels", "design": {"channel": "SiGe", "host": "Y", "guest": "Al", "share": 0.2, "nitrogen": 0}, "what": "one periodic stack of amorphous Y₀.₈Al₀.₂O₁.₅ and SiGe(001), with two interfaces", "formula": "Al10Y40Ge44O91Si44", "method": "A stack is periodic, with two abrupt interfaces on SiGe(001), and has no native oxide, interlayer, hydrogen or fixed charge. The insulator has just enough extra anions to take the electrons of the faces' cut bonds. The channel is an unstrained, ordered cell of eight atoms, and not a random alloy. The insulator was melted and quenched between the faces by the learned potential PET-MAD, with every mass set to 25 u, under restraints that keep the channel whole, its back bonds free of anions, the anions apart and the film unpolarised. Then r²SCAN relaxed it for up to about eight steps at one k-point, with the channel's inner planes held, and lined up the two sides by the potentials at their atoms. The insulator's edges are medians over 6 cells of the glass alone, which PET-MAD quenched and r²SCAN relaxed. They are from PBE0 with 1/ε∞ of exact exchange, in one snapshot of PET-MAD's zero-point and 300 K vibrations. The channel's edges are HSE06's at r²SCAN's lattice, with the valence edge raised as spin–orbit coupling raises r²SCAN's. The code is our DFT code, but for the channel's lattice and spin–orbit shift and the glass's ε∞, which are VASP's.", "check_against_measurements": {"summary": "This method failed its check, against internal photoemission from one group on 12 channels and photoemission from seven groups on silicon. Between channels, a change in the insulator's conduction edge over the channel's valence edge was 0.68 eV off (root mean square), where 0.5 was allowed and predicting no change gives 0.70. A change of insulator was 0.69 eV off for electrons, against 0.64, and 0.87 for holes, against 0.92. Without silica, both were about twice as far off as predicting no change. Against internal photoemission, the conduction edges of insulators other than silica lay 0.5 eV too low on silicon, on average, and 0.5 eV too high on germanium. Barriers for holes were 0.7 eV too high on average, and Al₂O₃'s and HfO₂'s on silicon 0.9 to 2.3 eV too high. Nine of the alloy channels weren't compared, SiGe among them. The channel's gap, which the barrier for electrons subtracts, is unchecked, as are the density, the permittivity and the bonds.", "properties": {}}, "caveats": ["The potential feels no long-range field, and it sets where the ions near the interface end up, and so the interface's dipole. Melting eight pairs again in r²SCAN moved their mean barriers by up to 0.7 eV, and the standard errors leave that out.", "A stack has a gap if r²SCAN gives it over 0.3 eV at its one k-point. The others are averaged in, and the mean is unsound if they are the majority.", "By our own rule, a cell is partly crystallised if its cations' strongest Bragg peak is over half a perfect crystal's. Glassy ones have 0.15 to 0.4 of it, and some lie between.", "The hybrid's gaps of these glasses can miss those of real films by about 2 eV either way. Silica's is 9.9 eV against a measured 8.9 (Afanas'ev and Stesmans, 2000)."], "this_stack": {"electron_barrier_ev": 2.084, "hole_barrier_ev": 3.129, "r2scan_gap_at_one_k_point_ev": 1.123}, "mean_of_all_stacks": {"electron_barrier_ev": 2.325, "hole_barrier_ev": 2.889, "percent_with_a_gap": 80.0}, "partly_crystallised": false, "strongest_bragg_peak_of_the_cations": 0.232, "mean_atom_of_the_channel_faces": {"bonds_to_insulator_anions": 2.062, "bonds_to_insulator_cations": 0.0, "bonds_along_the_face": 0.0, "share_with_under_four_bonds": 0.0}, "largest_force_left_ev_angstrom": 0.114, "quench_ps": 13.8, "structure_from_learned_potential": {"lattice_angstrom": [[11.106, 0.0, 0.0], [0.0, 11.106, 0.0], [0.0, 0.0, 32.538]], "sites_fractional": [["Si", 0.0211, 0.0176, 0.4295], ["Ge", 0.234, 0.2249, 0.4282], ["Si", 0.0224, 0.536, 0.4344], ["Ge", 0.2367, 0.7465, 0.4275], ["Si", 0.5355, 0.0178, 0.4268], ["Ge", 0.7283, 0.2438, 0.4231], ["Si", 0.5221, 0.5218, 0.4236], ["Ge", 0.736, 0.7411, 0.423], ["Si", 0.1184, 0.3807, 0.3906], ["Ge", 0.3829, 0.1183, 0.3861], ["Si", 0.1208, 0.8824, 0.3844], ["Ge", 0.3801, 0.6322, 0.384], ["Si", 0.6164, 0.3787, 0.3809], ["Ge", 0.8836, 0.1278, 0.3865], ["Si", 0.6246, 0.8817, 0.381], ["Ge", 0.8865, 0.6258, 0.3849], ["Si", 0.0051, 0.2553, 0.3437], ["Ge", 0.2505, 0.0006, 0.3418], ["Si", 0.0045, 0.7534, 0.3416], ["Ge", 0.2465, 0.5, 0.3441], ["Si", 0.498, 0.2482, 0.3411], ["Ge", 0.7551, 0.0057, 0.3414], ["Si", 0.5035, 0.753, 0.3406], ["Ge", 0.7515, 0.5027, 0.3416], ["Si", 0.1223, 0.125, 0.2987], ["Ge", 0.3778, 0.375, 0.2987], ["Si", 0.1223, 0.625, 0.2987], ["Ge", 0.3778, 0.875, 0.2987], ["Si", 0.6223, 0.125, 0.2987], ["Ge", 0.8778, 0.375, 0.2987], ["Si", 0.6223, 0.625, 0.2987], ["Ge", 0.8778, 0.875, 0.2987], ["Si", 0.0027, 0.0, 0.256], ["Ge", 0.2472, 0.25, 0.256], ["Si", 0.0027, 0.5, 0.256], ["Ge", 0.2472, 0.75, 0.256], ["Si", 0.5027, 0.0, 0.256], ["Ge", 0.7472, 0.25, 0.256], ["Si", 0.5027, 0.5, 0.256], ["Ge", 0.7472, 0.75, 0.256], ["Si", 0.1223, 0.375, 0.2133], ["Ge", 0.3778, 0.125, 0.2133], ["Si", 0.1223, 0.875, 0.2133], ["Ge", 0.3778, 0.625, 0.2133], ["Si", 0.6223, 0.375, 0.2133], ["Ge", 0.8778, 0.125, 0.2133], ["Si", 0.6223, 0.875, 0.2133], ["Ge", 0.8778, 0.625, 0.2133], ["Si", 0.0027, 0.25, 0.1707], ["Ge", 0.2472, 0.0, 0.1707], ["Si", 0.0027, 0.75, 0.1707], ["Ge", 0.2472, 0.5, 0.1707], ["Si", 0.5027, 0.25, 0.1707], ["Ge", 0.7472, 0.0, 0.1707], ["Si", 0.5027, 0.75, 0.1707], ["Ge", 0.7472, 0.5, 0.1707], ["Si", 0.1223, 0.125, 0.128], ["Ge", 0.3778, 0.375, 0.128], ["Si", 0.1223, 0.625, 0.128], ["Ge", 0.3778, 0.875, 0.128], ["Si", 0.6223, 0.125, 0.128], ["Ge", 0.8778, 0.375, 0.128], ["Si", 0.6223, 0.625, 0.128], ["Ge", 0.8778, 0.875, 0.128], ["Si", 0.9988, 0.0091, 0.0849], ["Ge", 0.2445, 0.2522, 0.0826], ["Si", 0.0118, 0.4946, 0.0843], ["Ge", 0.2435, 0.7487, 0.0862], ["Si", 0.4992, 0.009, 0.0848], ["Ge", 0.7528, 0.2459, 0.0821], ["Si", 0.5093, 0.4989, 0.0862], ["Ge", 0.7453, 0.7473, 0.0862], ["Si", 0.1109, 0.3601, 0.0361], ["Ge", 0.386, 0.1404, 0.0378], ["Si", 0.1151, 0.8773, 0.0455], ["Ge", 0.38, 0.6221, 0.0467], ["Si", 0.6345, 0.3857, 0.0414], ["Ge", 0.8962, 0.137, 0.0346], ["Si", 0.6166, 0.8762, 0.0462], ["Ge", 0.8872, 0.6278, 0.0465], ["Si", 0.9577, 0.2795, 0.9694], ["Ge", 0.2593, 0.9824, 0.0041], ["Si", 0.9774, 0.7699, 0.0025], ["Ge", 0.2673, 0.4861, 0.0023], ["Si", 0.4984, 0.2935, 0.9967], ["Ge", 0.7692, 0.9713, 0.0051], ["Si", 0.4733, 0.7716, 0.0068], ["Ge", 0.7829, 0.5013, 0.9982], ["O", 0.0728, 0.1925, 0.5965], ["Y", 0.0472, 0.7533, 0.6199], ["Y", 0.386, 0.2745, 0.6753], ["Y", 0.5168, 0.8036, 0.7561], ["O", 0.6145, 0.726, 0.7004], ["O", 0.3012, 0.9745, 0.7862], ["O", 0.8508, 0.31, 0.8116], ["O", 0.6209, 0.2401, 0.794], ["Y", 0.6214, 0.6591, 0.8408], ["Y", 0.461, 0.6904, 0.5024], ["O", 0.7577, 0.3269, 0.4679], ["O", 0.7779, 0.4118, 0.5435], ["O", 0.7755, 0.7623, 0.4749], ["O", 0.742, 0.5766, 0.9538], ["O", 0.3889, 0.741, 0.9017], ["Al", 0.4877, 0.7466, 0.6679], ["O", 0.4493, 0.7363, 0.8139], ["O", 0.5542, 0.3458, 0.6425], ["O", 0.2432, 0.5688, 0.9542], ["O", 0.0048, 0.9674, 0.6193], ["O", 0.851, 0.6652, 0.5505], ["O", 0.5815, 0.2409, 0.9601], ["O", 0.6293, 0.1239, 0.4414], ["O", 0.1723, 0.9178, 0.8689], ["Y", 0.5673, 0.2105, 0.5922], ["O", 0.9189, 0.2097, 0.6982], ["Y", 0.9118, 0.8361, 0.5185], ["O", 0.8645, 0.2977, 0.6118], ["O", 0.4703, 0.9705, 0.9092], ["Al", 0.529, 0.089, 0.8792], ["O", 0.4239, 0.6223, 0.6425], ["O", 0.8285, 0.6223, 0.8568], ["Y", 0.8712, 0.52, 0.8039], ["O", 0.727, 0.4498, 0.7192], ["Y", 0.1086, 0.2065, 0.5243], ["O", 0.4644, 0.3569, 0.5641], ["Al", 0.7036, 0.1587, 0.9424], ["O", 0.686, 0.7773, 0.7898], ["O", 0.1288, 0.7084, 0.6789], ["O", 0.8617, 0.8483, 0.9844], ["O", 0.3236, 0.1831, 0.7313], ["O", 0.2201, 0.383, 0.6687], ["O", 0.6719, 0.4923, 0.8042], ["O", 0.6261, 0.6199, 0.441], ["O", 0.1127, 0.1231, 0.447], ["O", 0.6827, 0.1405, 0.888], ["Y", 0.368, 0.8833, 0.8458], ["Y", 0.1448, 0.1097, 0.9052], ["O", 0.0577, 0.5676, 0.5944], ["O", 0.6527, 0.7878, 0.8938], ["O", 0.1672, 0.0948, 0.6639], ["Y", 0.1213, 0.0288, 0.7994], ["O", 0.9164, 0.1877, 0.5248], ["O", 0.9114, 0.416, 0.977], ["O", 0.4698, 0.0562, 0.5716], ["O", 0.255, 0.1717, 0.8588], ["Al", 0.5208, 0.8236, 0.9208], ["Y", 0.1196, 0.4828, 0.8998], ["Y", 0.5937, 0.9848, 0.526], ["O", 0.0974, 0.9446, 0.7341], ["O", 0.6424, 0.2059, 0.7147], ["O", 0.5046, 0.9889, 0.7354], ["O", 0.44, 0.0819, 0.6545], ["Y", 0.21, 0.7755, 0.9346], ["Y", 0.751, 0.3157, 0.6684], ["O", 0.9568, 0.5255, 0.4785], ["Y", 0.5277, 0.5111, 0.6002], ["Y", 0.8727, 0.4964, 0.5971], ["Al", 0.4263, 0.9693, 0.6144], ["Y", 0.4331, 0.539, 0.922], ["Al", 0.7851, 0.2726, 0.5181], ["O", 0.97, 0.9423, 0.4669], ["O", 0.403, 0.3976, 0.978], ["O", 0.4838, 0.2407, 0.8742], ["Al", 0.3473, 0.3002, 0.8561], ["O", 0.2871, 0.2453, 0.4782], ["O", 0.1911, 0.9795, 0.9542], ["O", 0.5638, 0.4978, 0.879], ["O", 0.4609, 0.4868, 0.4666], ["O", 0.3551, 0.8502, 0.9895], ["O", 0.6842, 0.1669, 0.5403], ["Al", 0.0016, 0.2757, 0.8267], ["O", 0.1769, 0.0427, 0.5508], ["O", 0.9113, 0.4663, 0.6639], ["O", 0.1871, 0.55, 0.7478], ["O", 0.7681, 0.9183, 0.5556], ["O", 0.5062, 0.9417, 0.4671], ["O", 0.0302, 0.7147, 0.9602], ["Al", 0.055, 0.8083, 0.8582], ["Y", 0.0988, 0.7221, 0.7446], ["Y", 0.116, 0.5799, 0.5318], ["O", 0.5321, 0.7239, 0.9642], ["O", 0.5117, 0.0143, 0.8323], ["O", 0.8053, 0.9802, 0.719], ["Y", 0.2377, 0.3569, 0.7592], ["O", 0.2988, 0.4271, 0.8849], ["O", 0.3173, 0.5941, 0.5318], ["Y", 0.8448, 0.8556, 0.7713], ["O", 0.6022, 0.6203, 0.5443], ["O", 0.2724, 0.9261, 0.6113], ["O", 0.1137, 0.6783, 0.8823], ["O", 0.5378, 0.8633, 0.6336], ["Y", 0.7946, 0.1773, 0.7601], ["O", 0.0011, 0.1433, 0.8595], ["O", 0.0905, 0.7824, 0.5476], ["O", 0.8523, 0.2102, 0.943], ["O", 0.7003, 0.5687, 0.6249], ["O", 0.928, 0.868, 0.8843], ["O", 0.0348, 0.8264, 0.8051], ["O", 0.4054, 0.4277, 0.7202], ["Y", 0.043, 0.3106, 0.6513], ["Y", 0.7129, 0.7524, 0.5932], ["Y", 0.7949, 0.6144, 0.6897], ["O", 0.0387, 0.4228, 0.8426], ["Y", 0.2639, 0.8787, 0.5394], ["O", 0.4639, 0.8381, 0.5438], ["Y", 0.7565, 0.5596, 0.5026], ["O", 0.7052, 0.009, 0.957], ["O", 0.1367, 0.6251, 0.4455], ["O", 0.089, 0.2263, 0.7844], ["Y", 0.6309, 0.0244, 0.684], ["Y", 0.3507, 0.3998, 0.5147], ["O", 0.3769, 0.326, 0.8034], ["O", 0.851, 0.0314, 0.8026], ["Y", 0.275, 0.5684, 0.6855], ["O", 0.3728, 0.7889, 0.7042], ["Al", 0.1482, 0.0489, 0.6084], ["Y", 0.9837, 0.025, 0.6866], ["Y", 0.2953, 0.9915, 0.7077], ["Y", 0.5757, 0.3989, 0.7532], ["Y", 0.6509, 0.339, 0.8514], ["Y", 0.8694, 0.1131, 0.5873], ["O", 0.2915, 0.7958, 0.4751], ["O", 0.1604, 0.3916, 0.5303], ["O", 0.0755, 0.2815, 0.9388], ["O", 0.861, 0.744, 0.6384], ["Y", 0.4557, 0.1272, 0.7817], ["O", 0.7127, 0.1185, 0.6317], ["Y", 0.841, 0.0326, 0.8672], ["Y", 0.8256, 0.7169, 0.9171], ["O", 0.909, 0.6654, 0.7493]]}, "structure_after_r2scan": {"lattice_angstrom": [[11.106, 0.0, 0.0], [0.0, 11.106, 0.0], [0.0, 0.0, 32.538]], "sites_fractional": [["Si", 0.0154, 0.0107, 0.429], ["Ge", 0.2286, 0.2179, 0.428], ["Si", 0.018, 0.5311, 0.4336], ["Ge", 0.2329, 0.74, 0.4272], ["Si", 0.5321, 0.0123, 0.4258], ["Ge", 0.7225, 0.239, 0.4225], ["Si", 0.5178, 0.5152, 0.4227], ["Ge", 0.7313, 0.7355, 0.4231], ["Si", 0.116, 0.3757, 0.391], ["Ge", 0.3789, 0.1156, 0.3862], ["Si", 0.1187, 0.877, 0.3845], ["Ge", 0.3776, 0.6292, 0.3839], ["Si", 0.6136, 0.3734, 0.3803], ["Ge", 0.8794, 0.1247, 0.3868], ["Si", 0.6232, 0.8771, 0.381], ["Ge", 0.8829, 0.6235, 0.385], ["Si", 0.0021, 0.2524, 0.3434], ["Ge", 0.2478, 0.9969, 0.3415], ["Si", 0.0016, 0.7508, 0.3412], ["Ge", 0.2438, 0.4966, 0.3438], ["Si", 0.4945, 0.245, 0.3406], ["Ge", 0.7525, 0.0025, 0.341], ["Si", 0.501, 0.7507, 0.3403], ["Ge", 0.7489, 0.4995, 0.3414], ["Si", 0.1223, 0.125, 0.2987], ["Ge", 0.3778, 0.375, 0.2987], ["Si", 0.1223, 0.625, 0.2987], ["Ge", 0.3778, 0.875, 0.2987], ["Si", 0.6223, 0.125, 0.2987], ["Ge", 0.8778, 0.375, 0.2987], ["Si", 0.6223, 0.625, 0.2987], ["Ge", 0.8778, 0.875, 0.2987], ["Si", 0.0027, 0.0, 0.256], ["Ge", 0.2472, 0.25, 0.256], ["Si", 0.0027, 0.5, 0.256], ["Ge", 0.2472, 0.75, 0.256], ["Si", 0.5027, 0.0, 0.256], ["Ge", 0.7472, 0.25, 0.256], ["Si", 0.5027, 0.5, 0.256], ["Ge", 0.7472, 0.75, 0.256], ["Si", 0.1223, 0.375, 0.2133], ["Ge", 0.3778, 0.125, 0.2133], ["Si", 0.1223, 0.875, 0.2133], ["Ge", 0.3778, 0.625, 0.2133], ["Si", 0.6223, 0.375, 0.2133], ["Ge", 0.8778, 0.125, 0.2133], ["Si", 0.6223, 0.875, 0.2133], ["Ge", 0.8778, 0.625, 0.2133], ["Si", 0.0027, 0.25, 0.1707], ["Ge", 0.2472, 0.0, 0.1707], ["Si", 0.0027, 0.75, 0.1707], ["Ge", 0.2472, 0.5, 0.1707], ["Si", 0.5027, 0.25, 0.1707], ["Ge", 0.7472, 0.0, 0.1707], ["Si", 0.5027, 0.75, 0.1707], ["Ge", 0.7472, 0.5, 0.1707], ["Si", 0.1223, 0.125, 0.128], ["Ge", 0.3778, 0.375, 0.128], ["Si", 0.1223, 0.625, 0.128], ["Ge", 0.3778, 0.875, 0.128], ["Si", 0.6223, 0.125, 0.128], ["Ge", 0.8778, 0.375, 0.128], ["Si", 0.6223, 0.625, 0.128], ["Ge", 0.8778, 0.875, 0.128], ["Si", 0.9992, 0.0083, 0.0843], ["Ge", 0.2458, 0.2513, 0.083], ["Si", 0.0127, 0.4932, 0.0847], ["Ge", 0.2447, 0.7467, 0.0863], ["Si", 0.4987, 0.0078, 0.0854], ["Ge", 0.7524, 0.2459, 0.0821], ["Si", 0.5079, 0.4987, 0.0864], ["Ge", 0.7463, 0.7454, 0.0866], ["Si", 0.1092, 0.3549, 0.0369], ["Ge", 0.3823, 0.134, 0.0374], ["Si", 0.1126, 0.8716, 0.0459], ["Ge", 0.3788, 0.6189, 0.0457], ["Si", 0.6304, 0.3822, 0.0416], ["Ge", 0.8901, 0.1322, 0.0335], ["Si", 0.6132, 0.8716, 0.0475], ["Ge", 0.8846, 0.6223, 0.0463], ["Si", 0.9445, 0.2631, 0.9692], ["Ge", 0.2562, 0.9737, 0.0043], ["Si", 0.9721, 0.7674, 0.0028], ["Ge", 0.2631, 0.4796, 0.0034], ["Si", 0.4944, 0.2868, 0.9974], ["Ge", 0.7604, 0.9665, 0.0059], ["Si", 0.4725, 0.769, 0.007], ["Ge", 0.7793, 0.4939, 0.9981], ["O", 0.0645, 0.1802, 0.5957], ["Y", 0.0373, 0.7405, 0.6182], ["Y", 0.3778, 0.2633, 0.6736], ["Y", 0.5085, 0.793, 0.755], ["O", 0.6053, 0.7106, 0.7], ["O", 0.2893, 0.9614, 0.7853], ["O", 0.8406, 0.2962, 0.811], ["O", 0.6109, 0.2277, 0.7922], ["Y", 0.6104, 0.6465, 0.8396], ["Y", 0.4548, 0.6796, 0.5009], ["O", 0.7483, 0.3227, 0.4679], ["O", 0.7648, 0.4019, 0.5433], ["O", 0.7672, 0.7551, 0.4756], ["O", 0.7429, 0.5679, 0.9531], ["O", 0.3829, 0.7245, 0.9017], ["Al", 0.4796, 0.7327, 0.6672], ["O", 0.4395, 0.7237, 0.8124], ["O", 0.548, 0.3336, 0.6413], ["O", 0.2336, 0.556, 0.9543], ["O", 0.995, 0.9543, 0.6174], ["O", 0.8448, 0.654, 0.5499], ["O", 0.5748, 0.2346, 0.96], ["O", 0.626, 0.1179, 0.4415], ["O", 0.1652, 0.9004, 0.8704], ["Y", 0.5599, 0.1983, 0.5908], ["O", 0.9091, 0.1949, 0.6967], ["Y", 0.9074, 0.8257, 0.5178], ["O", 0.8558, 0.2854, 0.6106], ["O", 0.4589, 0.9568, 0.9068], ["Al", 0.5189, 0.0746, 0.8768], ["O", 0.4179, 0.6078, 0.6415], ["O", 0.8175, 0.6125, 0.8553], ["Y", 0.8596, 0.5084, 0.8027], ["O", 0.7228, 0.4357, 0.7188], ["Y", 0.1022, 0.1956, 0.523], ["O", 0.4544, 0.3438, 0.5637], ["Al", 0.6918, 0.1464, 0.9414], ["O", 0.6777, 0.7657, 0.7888], ["O", 0.1191, 0.6972, 0.6776], ["O", 0.8572, 0.8468, 0.9857], ["O", 0.3146, 0.17, 0.7293], ["O", 0.2081, 0.3684, 0.6707], ["O", 0.6616, 0.4796, 0.8031], ["O", 0.622, 0.6124, 0.4408], ["O", 0.1073, 0.1161, 0.4466], ["O", 0.6712, 0.1255, 0.8871], ["Y", 0.3578, 0.8704, 0.8444], ["Y", 0.1373, 0.097, 0.9052], ["O", 0.0513, 0.5548, 0.5936], ["O", 0.6436, 0.7771, 0.8916], ["O", 0.1556, 0.0792, 0.6628], ["Y", 0.1091, 0.0179, 0.7986], ["O", 0.9095, 0.1821, 0.5238], ["O", 0.9015, 0.4007, 0.9776], ["O", 0.464, 0.0431, 0.5707], ["O", 0.2468, 0.1522, 0.8571], ["Al", 0.5132, 0.812, 0.9195], ["Y", 0.1066, 0.469, 0.9004], ["Y", 0.5888, 0.9728, 0.5247], ["O", 0.0849, 0.9322, 0.7332], ["O", 0.6339, 0.1936, 0.7132], ["O", 0.4925, 0.9776, 0.7337], ["O", 0.4316, 0.0718, 0.653], ["Y", 0.2026, 0.7664, 0.934], ["Y", 0.7425, 0.3031, 0.6668], ["O", 0.9519, 0.5192, 0.4779], ["Y", 0.5217, 0.4985, 0.5983], ["Y", 0.8656, 0.4843, 0.5958], ["Al", 0.4188, 0.9576, 0.6135], ["Y", 0.418, 0.5215, 0.9197], ["Al", 0.7765, 0.2641, 0.5173], ["O", 0.9637, 0.9366, 0.4669], ["O", 0.3971, 0.3891, 0.9788], ["O", 0.4734, 0.2263, 0.8715], ["Al", 0.3347, 0.2837, 0.8542], ["O", 0.2823, 0.2334, 0.4783], ["O", 0.1871, 0.9706, 0.9544], ["O", 0.5547, 0.4844, 0.8781], ["O", 0.4573, 0.4779, 0.4658], ["O", 0.3523, 0.8435, 0.9896], ["O", 0.6795, 0.1551, 0.5398], ["Al", 0.9919, 0.2646, 0.8261], ["O", 0.1661, 0.0297, 0.5499], ["O", 0.9031, 0.4528, 0.6626], ["O", 0.1808, 0.5395, 0.746], ["O", 0.763, 0.9069, 0.5551], ["O", 0.5014, 0.9349, 0.4661], ["O", 0.0251, 0.7126, 0.9607], ["Al", 0.0465, 0.7949, 0.858], ["Y", 0.0917, 0.7109, 0.7436], ["Y", 0.1112, 0.5686, 0.5306], ["O", 0.535, 0.7258, 0.9647], ["O", 0.5036, 0.9996, 0.83], ["O", 0.7947, 0.9679, 0.7187], ["Y", 0.2277, 0.3449, 0.7559], ["O", 0.2855, 0.4078, 0.8846], ["O", 0.3121, 0.5828, 0.5309], ["Y", 0.8375, 0.8425, 0.7706], ["O", 0.5964, 0.6104, 0.5435], ["O", 0.2648, 0.9155, 0.6105], ["O", 0.1001, 0.6641, 0.8831], ["O", 0.5285, 0.8517, 0.6336], ["Y", 0.7871, 0.1647, 0.7582], ["O", 0.9949, 0.1319, 0.8586], ["O", 0.0855, 0.7699, 0.5471], ["O", 0.84, 0.1982, 0.9407], ["O", 0.6934, 0.5561, 0.624], ["O", 0.9188, 0.8593, 0.8826], ["O", 0.0297, 0.8125, 0.8046], ["O", 0.3977, 0.4144, 0.7185], ["Y", 0.0329, 0.2966, 0.6503], ["Y", 0.7045, 0.7394, 0.591], ["Y", 0.7868, 0.6022, 0.6882], ["O", 0.0257, 0.4109, 0.8433], ["Y", 0.2584, 0.8682, 0.5388], ["O", 0.4599, 0.8264, 0.543], ["Y", 0.75, 0.5488, 0.5011], ["O", 0.6922, 0.9986, 0.9578], ["O", 0.1325, 0.6194, 0.4459], ["O", 0.0792, 0.2165, 0.7836], ["Y", 0.6213, 0.0129, 0.6826], ["Y", 0.3448, 0.3893, 0.5134], ["O", 0.3629, 0.3118, 0.8017], ["O", 0.8495, 0.02, 0.8012], ["Y", 0.265, 0.5572, 0.6836], ["O", 0.3642, 0.7747, 0.7033], ["Al", 0.1383, 0.0358, 0.6071], ["Y", 0.9727, 0.0097, 0.6848], ["Y", 0.2849, 0.979, 0.7065], ["Y", 0.5682, 0.386, 0.7513], ["Y", 0.6405, 0.3258, 0.8498], ["Y", 0.8605, 0.101, 0.5852], ["O", 0.2869, 0.7874, 0.4753], ["O", 0.1549, 0.3804, 0.5298], ["O", 0.0647, 0.2648, 0.9395], ["O", 0.8522, 0.732, 0.6377], ["Y", 0.4435, 0.1155, 0.7806], ["O", 0.7053, 0.1046, 0.6305], ["Y", 0.8334, 0.0244, 0.866], ["Y", 0.8155, 0.7087, 0.9151], ["O", 0.9014, 0.6537, 0.7485]]}, "definitions": "The barrier for holes is the channel's valence edge less the insulator's, and that for electrons is the insulator's conduction edge less the channel's. By our own rule, the glass's valence edge passes over one filled level for every 20 anions, which in oxides usually puts it 0.2 to 0.7 eV under the highest, and with nitrogen can put it further. Its conduction edge passes over up to as many empty levels that are spread over fewer than ten atoms.", "run_times": ["r²SCAN and HSE06 on the channel's crystal in our DFT code (8 atoms): 40 s on 16 vCPUs (AMD EPYC).", "melt, quench and vibrations of the glass with PET-MAD, 6 runs (100 atoms): 1,628 to 1,835 s each on 4 vCPUs (AMD EPYC, Intel Xeon).", "r²SCAN relaxation of the glass in our DFT code, 6 runs (100 atoms): 88 to 340 s each on 16 vCPUs (AMD EPYC, Intel Xeon).", "levels of the glass in our DFT code, once with HSE06 and twice with dielectric-dependent PBE0, 6 runs (100 atoms): 212 to 380 s each on 16 vCPUs (AMD EPYC, Intel Xeon).", "melt and quench of the insulator on the channel with PET-MAD, 10 runs (229 atoms): 735 to 2,636 s each on 16 vCPUs (AMD EPYC, Intel Xeon).", "r²SCAN relaxation of the stack in our DFT code, 10 runs (229 atoms): 164 to 574 s each on 16 vCPUs (AMD EPYC, Intel Xeon)."]}